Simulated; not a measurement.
{"film": "amorphous In–Ga oxide (In:Ga = 1:5)", "defect": "one added H", "method": "Plane-wave PAW DFT in VASP 6.6.1, with the potentials In_d, Ga_d_GW, Zn, O and H, at 450 eV, in a periodic amorphous cell of about 72 metal atoms, made self-consistent at the one k-point (¼, ¼, ¼). Each run begins with a rough one in PBEsol, which in a charged cell gives a BRMIX warning, as it starts from neutral atoms. Every run is a single point at a structure that r²SCAN relaxed in our DFT code, in a cell that a learned potential had quenched. A defect's structure is a minimum from a search about one site. It needn't be the lowest there, nor its charge the stable one. The cell has one defect for about 100 O, and a uniform background cancels any charge. Its O are matched to the perfect film's by the least movement, which also names any vacant site, and a distance from the defect is from the nearest of that site and its H. r²SCAN and LAK are meta-GGAs, and HSE06 is a screened hybrid. A quadrupole coupling, as NMR sees it, is C_Q = eQV_zz/h, where V_zz is the largest principal value in size of the electric field gradient at the nucleus, with the atoms at rest and no spin. η is that tensor's asymmetry, from 0 to 1, and near 1 the sign of C_Q means little. Q is 2.85783 for ²H, −25.58 for ¹⁷O, 772 for ¹¹⁵In, 107 for ⁷¹Ga and 122 for ⁶⁷Zn, in mb (Pyykkö, Mol. Phys. 116, 1328, 2018), the last good to 8%. The cores are frozen, so their polarisation is left out. The atoms described are any H, any hydroxyl's O, the nearest metal to any H on metal and, where electrons are trapped, the nearby metal or pair of metals whose spheres gain most s electrons in r²SCAN. Beside an H, those must also match the metals that hold the electrons in our DFT code. If that leaves no O or no metal, the most changed one is added, which is that within 4 Å whose 1s level the defect moves most, up or down. In, Ga and Zn count as bonded to O within 2.65, 2.35 and 2.5 Å, and to H within 2.45, 2.2 and 2.25, and H to O within 1.3.", "film's_making": "The film is modelled by 8 cubic, periodic and stoichiometric cells of 180 atoms, with no surface and no hydrogen of their own. A learned potential cooled each from a melt, at 10 K/ps from 1,900 to 700 K, at no pressure. r²SCAN relaxed the cells to zero pressure, though a cube keeps a shear stress of about 1 GPa, and aged them: it put a vacancy (neutral, and +2) or a proton at each O, or a hydride beside each metal atom, relaxed, undid that and relaxed again, and kept any form that was over 0.04 eV lower with no O–O or metal–metal bond. A wider search can still find lower ones. A sputtered or ALD film isn't made so, and its structure may differ.", "known_errors": "Against PySCF's r²SCAN with all electrons in 11 small molecules, the gradients at In, Ga and Zn were on average 10 to 12% too small with the usual potentials, and 2 to 4% with semicore ones, which free the next s and p shells. With either they were about 4% too small at O, and 3% too large at H. In four cells of amorphous InGaZnO₄, semicore potentials raised In's by 10%, Ga's by 9% and Zn's by 4%. No value here is corrected for that. In five defects' cells with the usual potentials, a cutoff of 600 eV or four k-points moved an element's in r²SCAN by under 1% on average. No larger cell was tried, and no second code has repeated a film.", "lab_check": "Against seven measured couplings of Zn, Ga and O in crystalline oxides and hydroxides, r²SCAN's median miss was 20%, which misses our bar of 15%, LAK's 20% and HSE06's 18%. r²SCAN's were 20 to 26% too small at three Ga, 43% at the one Zn, and up to 17% too large at three O. With semicore potentials, which we tried afterwards, its median miss was 18%. We found none at In or H, or in a film.", "series": "Quadrupole couplings: added H atoms in amorphous In–Ga oxide (In:Ga = 1:5)", "cell": {"name": "cell 7, site 123", "atoms_with_no_defect": "In12 Ga60 O108", "side_Å": 12.94, "film's_density_g/cm³": 5.5}, "charge": "−1", "hydrogen_is": "H on metal", "atoms_within_4_Å_of_the_defect_or_described_below,_by_their_numbers_in_this_cell,_xyz_in_Å": "H 180: 0.00 0.00 0.00; Ga 28: 0.31 -1.68 0.04; In 0: -0.60 1.12 -1.28; O 108: -1.46 -1.53 0.76; Ga 36: -1.43 0.02 1.82; O 163: 2.08 -0.90 0.69; O 123: 0.86 2.31 -0.12; O 139: 0.04 1.12 2.30; O 103: 0.97 0.35 -2.42; In 1: 2.07 1.08 1.56; O 73: 0.21 -2.26 -1.72; O 97: -2.45 1.25 0.87; O 173: -2.10 -0.23 -2.11; O 104: 0.86 -3.03 1.28; O 170: 3.35 1.32 -0.20; Ga 49: 3.53 -0.50 -0.55; Ga 65: 1.99 -2.04 2.38; Ga 43: -1.47 -1.76 -2.95; Ga 70: 1.50 -1.39 -3.14; O 155: -1.50 2.80 -2.07; O 114: -1.75 -0.81 3.47; Ga 44: 2.54 2.88 -1.03; In 6: -3.42 -2.04 -0.21", "about_this_form": ["This form came from a search for H on metal, which usually isn't the lowest at this charge: in r²SCAN a hydroxyl beside a metal–metal bond is often lower."], "nuclei": [{"nucleus": "²H of atom 180", "is": "an H on metal", "neighbours_(and_how_many_O_each_metal_has)": "Ga at 1.71 Å (4 O), In at 1.80 Å (4 O); nearest O at 2.25 and 2.37 Å", "C_Q_MHz": {"r²SCAN": 0.073, "LAK": 0.075, "HSE06": 0.076}, "η": {"r²SCAN": 0.27, "LAK": 0.27, "HSE06": 0.28}}, {"nucleus": "¹⁷O of atom 108", "is": "the most changed O within 4 Å", "neighbours_(and_how_many_O_each_metal_has)": "Ga at 1.88 Å (4 O), Ga at 1.92 Å (4 O), In at 2.25 Å (5 O); H at 2.25 Å", "from_the_defect_Å": 2.25, "in_the_perfect_film": "Ga at 1.83 Å (4 O), Ga at 1.85 Å (4 O), In at 2.20 Å (5 O)", "moved_from_there_Å": 1.3, "in_the_perfect_film_in_r²SCAN": {"C_Q_MHz": 4.67, "η": 0.55}, "C_Q_MHz": {"r²SCAN": 6.5, "LAK": 6.13, "HSE06": 6.69}, "η": {"r²SCAN": 0.13, "LAK": 0.14, "HSE06": 0.13}}, {"nucleus": "⁷¹Ga of atom 28", "is": "the nearest metal to an H on metal", "neighbours": "O at 1.85, 1.92, 1.92 and 2.04 Å; H at 1.71 Å; nearest metal Ga at 2.91 Å", "from_the_defect_Å": 1.71, "in_the_perfect_film": "O at 1.82, 1.83, 1.87 and 1.90 Å; nearest metal Ga at 2.87 Å", "moved_from_there_Å": 0.38, "in_the_perfect_film_in_r²SCAN": {"C_Q_MHz": 21.7, "η": 0.61}, "C_Q_MHz": {"r²SCAN": 9.4, "LAK": 9.5, "HSE06": 9.8}, "η": {"r²SCAN": 0.21, "LAK": 0.21, "HSE06": 0.3}}], "other_atoms_within_4_Å": {"columns": "the atom (and its neighbours), its distance from the defect in Å, C_Q in MHz in the perfect film in r²SCAN, the same here in r²SCAN, LAK and HSE06, and η here in r²SCAN", "rows": ["In 0 (4 O and 1 H, was 5 O) 1.80 136 -243 -243 -253 0.43", "Ga 36 (4 O) 2.32 -10.8 23.4 23.4 23.9 0.21", "O 163 (InGa3) 2.37 3.14 2.83 2.72 2.88 0.75", "O 123 (In2Ga2) 2.47 2.28 1.51 1.44 1.56 0.23", "O 139 (InGa2) 2.56 5.30 5.92 5.61 6.10 0.51", "O 103 (In2Ga) 2.63 4.23 4.23 3.86 4.48 0.40", "In 1 (6 O) 2.81 211 238 236 248 0.46", "O 73 (InGa3) 2.85 4.28 -3.57 -3.44 3.66 0.98", "O 97 (Ga3) 2.88 3.10 3.15 2.93 3.31 0.89", "O 173 (InGa2) 2.99 5.74 4.99 4.65 5.21 0.29", "O 104 (Ga3) 3.40 5.05 6.01 5.62 6.22 0.36", "O 170 (InGa2) 3.60 4.56 4.67 4.40 4.82 0.78", "Ga 49 (4 O) 3.60 21.9 21.1 21.1 21.9 0.93", "Ga 65 (5 O) 3.71 23.1 19.7 19.7 20.2 0.84", "Ga 43 (5 O) 3.74 20.0 19.6 19.7 20.1 0.82", "Ga 70 (6 O) 3.74 -4.0 8.2 8.2 8.4 0.77", "O 155 (InGa2) 3.79 6.06 6.08 5.65 6.33 0.25", "O 114 (InGa2) 3.97 6.19 5.78 5.40 6.01 0.24", "Ga 44 (5 O) 3.98 12.9 -15.2 -15.3 -15.6 0.87", "In 6 (5 O, was 4 O) 3.99 302 253 249 265 0.84"]}, "run_times": ["r²SCAN ground state, with core levels and field gradients, in VASP, 2 runs (180 to 181 atoms): 568 to 681 s each on 16 vCPUs (Intel Xeon).", "LAK ground state, with core levels and field gradients, in VASP (181 atoms): 1,102 s on 16 vCPUs (Intel Xeon).", "HSE06 ground state, with core levels and field gradients, in VASP (181 atoms): 3,439 s on 16 vCPUs (AMD EPYC)."]}